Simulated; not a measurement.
{"what": "The passage of one Ca atom through monolayer 1H-MoTe₂ with O in place of one Te of the upper face.", "series": ["Metals through monolayer 1H-MoTe₂ with O in place of one Te of the upper face (the metal changes)", "Ca through openings in monolayer 1H-MoTe₂ (the opening changes)", "Ca through sheets with O in place of one chalcogen of the upper face (the sheet changes)"], "method": "Plane-wave PAW DFT in our DFT code, with a smooth cutoff about 540 eV, Gaussian smearing of 0.01 eV, a dipole correction and a search for lower electronic states at each minimum and top. Structures, and every value that names no other method, are from r²SCAN+rVV10 on Γ alone, at its own lattice constant. The values of HSE06+rVV10, rev-vdW-DF2, RPBE are single points at those structures, and not their own minima or saddles. HSE06's rVV10 has our DFT code's own fitted damping. RPBE has no dispersion. Each value under energies includes the change that r²SCAN+rVV10 gave on a Γ-centred 3×3 k-mesh. The periodic cell is neutral, with one guest, and the sheet free-standing, with no substrate, metal film or field. Energies are static, with no zero-point or thermal terms, and with collinear spin and no spin–orbit coupling.", "search": "The learned potential PET-MAD-S 1.6 proposed the structures: it dropped the atom on up to ten spots of each face (or of one, where they're alike) and put it at 16 random places in the sheet, all within 2.6 Å of the defect's middle, and relaxed 14 ways through, of which 2 had their minima relaxed in DFT. The minima and tops given here were then relaxed in r²SCAN+rVV10, with every atom free and the cell fixed, the tops by a climbing elastic band. The atom was also dropped into the widest channel in r²SCAN+rVV10 itself. The path is the lowest over all those hops, which may be joined through copies by symmetry. Hops that looked far lower than the highest weren't climbed. No path was tried on which the atom stays behind in place of one of the sheet's, so a lower route may exist. The landings and the path were chosen on the coarser k-mesh. In choosing the deepest minimum, one more within 0.15 eV of the lowest was also compared on the finer one.", "lab_check": "The barriers are unchecked, as we found no measured one for a metal's passage through a known opening. Against related measurements, mostly on supported sheets or bulk crystals, r²SCAN+rVV10 missed two of our marks. Taking a top under the free atom's energy plus 0.3 eV as passable, it gave 4 of 5 reported outcomes (3 of them inferred with DFT's help), but not the only one that was blocked, Au at bilayer silica. For K on graphene it gave a binding 46% (0.46 eV) stronger, and a height just over 7% lower, than those on graphite, against marks of 25% and 7%. It met our marks on 6 bond lengths in graphene's holes (1.2% off on average; 4 are EXAFS fits of N-doped carbon powders) and on adatoms' sites and magnetism (5 of 6 right, but not Co's site).", "known_errors": "The search can miss a lower path or minimum. A second one, with other random starts and twice the effort, moved 5 of 58 random cases' barriers by over 0.1 eV: one down by 0.4 eV (53%), and four up by 8 to 14%. Another learned potential led DFT to a barrier over 0.1 eV lower in 2 of 27 (by 4 to 5%), and to such a deeper minimum in 1 of 28 (by 7% of its binding). Cells about twice as large moved 10 barriers by 0.05 eV on average (1.5% of their mean, but 45% of the smallest), and their binding energies by up to 7%, though the cases that depend most on the k-mesh weren't among them. In 4 cases VASP, on the same structures, differed by up to 0.02 eV in the barrier (at most 8%) and up to 0.13 eV in the binding energy (29% of that one).", "definitions": "A minimum counts if the guest has pulled none of the sheet's atoms from its place and lies within 3.4 Å of the defect's axis, or else only where no other was found. A landing is the lowest such one that an atom dropped from that side relaxed into, which can lie within the sheet, or at which the proposed paths stopped at over 2.3 Å from the middle on that side, if the way from there has the same top. A barrier is the path's top over that landing, so it leaves out the energy to get away again afterwards. The binding energy is the free atom's and the empty sheet's, less that of the deepest minimum that counts, which needn't lie on the path. A height is over the sheet's middle plane, as that lies about the atom. The solid metal is fcc Ca.", "empty_sheet": {"cell": "Mo21O1Te41", "unstrained_lattice_constant_A": 3.54, "faces_are_alike": false, "widest_straight_channel_radius_to_the_nuclei_A": 1.92, "cell_moment_muB": {"r²SCAN+rVV10": 0.0, "HSE06+rVV10": 0.0, "rev-vdW-DF2": 0.0, "RPBE": 0.0}, "highest_filled_and_lowest_empty_level_from_the_upper_vacuum_eV": {"r²SCAN+rVV10": [-5.13, -4.0], "HSE06+rVV10": [-5.37, -3.89]}, "about": "This is the lowest form that was found from starts near the plain cut. One whose atoms have hopped to other sites could be lower.", "largest_move_as_the_opening_relaxed_A": 0.35}, "free_atom_moment_muB": {"r²SCAN+rVV10": 0.0, "HSE06+rVV10": 0.0, "rev-vdW-DF2": 0.0, "RPBE": 0.0}, "energies": {"barrier_from_above_eV": {"r²SCAN+rVV10": 3.51, "HSE06+rVV10": 3.36, "rev-vdW-DF2": 3.42, "RPBE": 3.32}, "barrier_from_below_eV": {"r²SCAN+rVV10": 1.89, "HSE06+rVV10": 1.66, "rev-vdW-DF2": 1.92, "RPBE": 1.93}, "binding_energy_eV": {"r²SCAN+rVV10": 3.06, "HSE06+rVV10": 3.19, "rev-vdW-DF2": 2.39, "RPBE": 1.73}, "top_over_the_free_atom_eV": {"r²SCAN+rVV10": 0.45, "HSE06+rVV10": 0.16, "rev-vdW-DF2": 1.03, "RPBE": 1.59}, "deepest_minimum_over_the_solid_metal_eV": {"r²SCAN+rVV10": -0.83}, "top_over_the_solid_metal_eV": {"r²SCAN+rVV10": 2.68}, "deepest_minimum_over_an_adatom_on_the_perfect_sheet_eV": {"r²SCAN+rVV10": -1.67, "HSE06+rVV10": -1.8, "rev-vdW-DF2": -1.43, "RPBE": -1.27}, "top_over_an_adatom_on_the_perfect_sheet_eV": {"r²SCAN+rVV10": 1.84, "HSE06+rVV10": 1.55, "rev-vdW-DF2": 1.99, "RPBE": 2.05}}, "agreement": {"barrier_from_above": "The 4 functionals span 0.19 eV (5% of r²SCAN+rVV10's value), and agree on the sign.", "binding_energy": "The 4 functionals span 1.46 eV (48% of r²SCAN+rVV10's value), and agree on the sign.", "top_over_the_free_atom": "The 4 functionals span 1.43 eV (318% of r²SCAN+rVV10's value), and agree on the sign."}, "rates": {"about": "log₁₀ of the passages a second of an atom at the upper landing, by Arrhenius's law with an assumed, and not calculated, attempt frequency of 10¹³ per second. It leaves out getting away on the far side, and the atom's leaving by easier ways.", "at_100_C": {"r²SCAN+rVV10": -34.4, "HSE06+rVV10": -32.4, "rev-vdW-DF2": -33.2, "RPBE": -31.8, "spread_in_decades": 2.6}, "at_400_C": {"r²SCAN+rVV10": -13.3, "HSE06+rVV10": -12.2, "rev-vdW-DF2": -12.6, "RPBE": -11.9, "spread_in_decades": 1.4}}, "landing_from_above": {"height_A": 3.02, "nearest_neighbours_A": {"O": [2.07], "Te": [3.09, 3.11], "Mo": [3.32, 3.35]}, "guest_hirshfeld_moment_muB": 0.0, "guest_bader_charge_e": 1.5, "largest_move_of_a_sheet_atom_A": 0.18, "cell_moment_muB": {"r²SCAN+rVV10": 0.0, "HSE06+rVV10": 0.0, "rev-vdW-DF2": 2.0, "RPBE": 2.0}, "highest_filled_and_lowest_empty_level_from_the_upper_vacuum_eV": {"r²SCAN+rVV10": [-3.84, -3.41], "HSE06+rVV10": [-4.29, -3.3]}}, "landing_from_below": {"height_A": -3.71, "nearest_neighbours_A": {"Te": [2.91, 2.92, 2.94]}, "guest_hirshfeld_moment_muB": 0.0, "guest_bader_charge_e": 1.44, "largest_move_of_a_sheet_atom_A": 0.22, "cell_moment_muB": {"r²SCAN+rVV10": 0.0, "HSE06+rVV10": 2.0, "rev-vdW-DF2": 2.0, "RPBE": 2.0}, "about_the_moments": "On the finer k-mesh r²SCAN+rVV10 gives the cell 2.0 μB, so these moments, and the splitting of any levels, come partly from the coarser one.", "highest_filled_and_lowest_empty_level_from_the_upper_vacuum_eV": {"r²SCAN+rVV10": [-4.19, -4.0], "HSE06+rVV10": [-4.42, -3.99]}}, "top_of_the_path": {"height_A": -1.2, "nearest_neighbours_A": {"Te": [2.69, 2.9, 2.98, 3.0], "Mo": [2.88, 3.24]}, "guest_hirshfeld_moment_muB": 0.07, "guest_bader_charge_e": 1.29, "sheet_bonds_opened": ["Mo–Te from 2.75 to 3.90 Å", "Mo–Te from 2.73 to 5.54 Å"], "sheet_bonds_made": ["Mo–Mo from 3.52 to 2.67 Å", "Mo–Te from 4.29 to 2.87 Å", "Mo–Te from 4.32 to 2.80 Å"], "largest_move_of_a_sheet_atom_A": 1.61, "cell_moment_muB": {"r²SCAN+rVV10": 0.0, "HSE06+rVV10": 0.0, "rev-vdW-DF2": 2.0, "RPBE": 0.0}, "highest_filled_and_lowest_empty_level_from_the_upper_vacuum_eV": {"r²SCAN+rVV10": [-4.85, -4.37], "HSE06+rVV10": [-5.15, -4.34]}, "energy_of_bending_the_sheet_alone_eV": 4.71}, "path": {"about": "From above to below, in r²SCAN+rVV10, without the finer mesh. Energies count from the landing from above, and the images' include the smearing's entropy.", "steps": [{"minimum_eV": 0.0, "height_A": 3.02, "nearest_neighbours_A": {"O": [2.07], "Te": [3.09, 3.11], "Mo": [3.32, 3.35]}}, {"hop": "climbed", "top_eV": 3.52, "images_height_A": [3.02, 2.87, 2.35, 0.84, -0.04, -1.2, -2.46, -3.68, -3.71], "images_eV": [0.0, 0.99, 0.88, 2.35, 2.76, 3.52, 3.37, 2.62, 1.61], "images_cell_moment_muB": [0.0, 2.0, 0.0, 0.0, 0.0, 0.0, 0.0, 0.0, 0.0], "its_dips_relaxed": [{"minimum_eV": 0.75, "height_A": 2.7, "nearest_neighbours_A": {"O": [2.11], "Te": [2.99, 3.15, 3.19], "Mo": [3.33]}}]}, {"minimum_eV": 1.61, "height_A": -3.71, "nearest_neighbours_A": {"Te": [2.91, 2.92, 2.94]}}], "crosses_this_far_from_the_axis_A": 2.0, "higher_paths_tops_eV": [3.55]}, "structures": {"about": "Cartesian positions in Å, from r²SCAN+rVV10, of the guest and of 24 of the sheet's atoms about its way.", "cell": [[15.928, 3.065, 0.0], [-10.619, 12.261, 0.0], [0.0, 0.0, 18.0]], "empty": ["Mo -1.58 0.92 -0.10", "O 0.00 0.00 0.85", "Te 0.00 0.00 -2.14", "Mo -3.54 4.06 0.02", "Te -1.72 2.95 1.76", "Te -1.78 3.04 -1.80", "Mo 3.52 -2.03 -0.02", "Mo 1.58 0.91 -0.10", "Te 3.41 0.01 1.76", "Te 3.52 0.02 -1.80", "Mo 0.00 4.06 -0.02", "Te 1.72 2.94 1.76", "Te 1.78 3.03 -1.80", "Mo -3.52 -2.03 -0.02", "Te -1.69 -2.96 1.76", "Te -1.75 -3.06 -1.80", "Mo -5.28 1.04 0.02", "Te -3.40 0.02 1.76", "Te -3.52 0.02 -1.80", "Te -5.29 3.06 1.84", "Te -5.32 3.07 -1.77", "Mo 0.00 -1.82 -0.10", "Te 1.69 -2.96 1.76", "Te 1.74 -3.06 -1.80"], "landing_from_above": ["Ca -0.55 -0.37 2.83", "Mo -1.47 0.91 -0.14", "O 0.14 0.08 0.92", "Te 0.07 0.04 -2.18", "Mo -3.61 4.11 0.05", "Te -1.73 2.95 1.73", "Te -1.83 3.06 -1.77", "Mo 3.53 -2.02 -0.03", "Mo 1.68 0.97 -0.14", "Te 3.44 0.02 1.75", "Te 3.57 0.01 -1.83", "Mo 0.00 4.07 -0.03", "Te 1.72 2.96 1.75", "Te 1.78 3.08 -1.83", "Mo -3.53 -2.04 -0.03", "Te -1.69 -3.01 1.70", "Te -1.71 -3.10 -1.77", "Mo -5.37 1.07 0.04", "Te -3.42 0.04 1.71", "Te -3.53 0.07 -1.76", "Te -5.32 3.08 1.87", "Te -5.34 3.09 -1.76", "Mo 0.04 -1.73 -0.14", "Te 1.69 -2.95 1.74", "Te 1.74 -3.11 -1.77"], "landing_from_below": ["Ca -1.97 1.14 -3.85", "Mo -1.44 0.85 -0.20", "O 0.09 -0.05 0.80", "Te 0.16 -0.09 -2.25", "Mo -3.65 4.16 0.03", "Te -1.76 2.92 1.65", "Te -1.83 3.13 -1.72", "Mo 3.52 -2.03 -0.02", "Mo 1.64 0.90 -0.14", "Te 3.43 0.02 1.75", "Te 3.60 0.02 -1.80", "Mo 0.04 4.08 -0.03", "Te 1.72 2.92 1.74", "Te 1.81 3.05 -1.81", "Mo -3.51 -2.08 -0.03", "Te -1.67 -2.96 1.74", "Te -1.74 -3.09 -1.81", "Mo -5.42 1.09 0.03", "Te -3.39 0.06 1.65", "Te -3.61 0.03 -1.71", "Te -5.33 3.08 1.86", "Te -5.37 3.10 -1.77", "Mo 0.04 -1.87 -0.14", "Te 1.69 -2.97 1.75", "Te 1.78 -3.12 -1.80"], "top_of_the_path": ["Ca -2.31 0.40 -1.53", "Mo -0.20 1.73 -0.09", "O 0.38 -0.02 0.84", "Te 0.48 -0.04 -2.21", "Mo -3.61 4.17 -0.01", "Te -1.78 3.03 1.75", "Te -1.73 3.31 -1.80", "Mo 3.61 -2.07 0.03", "Mo 2.10 0.70 -0.07", "Te 3.60 -0.12 1.96", "Te 3.82 -0.11 -1.88", "Mo -0.02 4.39 0.10", "Te 1.65 2.88 1.79", "Te 1.73 3.02 -1.65", "Mo -3.81 -2.17 -0.24", "Te -1.76 -2.78 1.60", "Te -1.69 -2.94 -1.83", "Mo -5.58 0.93 -0.24", "Te -3.48 0.08 1.20", "Te -4.60 -0.47 -2.64", "Te -5.34 2.92 1.69", "Te -5.37 3.10 -1.84", "Mo 0.24 -1.85 -0.10", "Te 1.74 -3.00 1.82", "Te 1.87 -3.12 -1.81"]}, "run_times": ["relaxation with r²SCAN+rVV10 in our DFT code (3 atoms): 9 s on 8 vCPUs (AMD EPYC).", "starting structures, relaxed by the learned potential PET-MAD-S 1.6 (63 atoms): 37 s on 4 vCPUs (AMD EPYC).", "r²SCAN+rVV10 relaxations in our DFT code, with searches for lower electronic states, 16 runs (63 to 64 atoms): 151 to 1,358 s each on 16 vCPUs (AMD EPYC, Intel Xeon).", "a search for resting places and paths, by the learned potential PET-MAD-S 1.6 (64 atoms): 1,356 s on 8 vCPUs (Intel Xeon).", "r²SCAN+rVV10 climbing elastic band in our DFT code, with a search for lower electronic states at its top, 3 runs (64 atoms): 2,037 to 5,624 s each on 16 vCPUs (Intel Xeon).", "single points in our DFT code, with searches for lower electronic states, by r²SCAN+rVV10, rev-vdW-DF2, RPBE, 6 runs (1 to 64 atoms): 111 to 3,755 s each on 16 vCPUs (AMD EPYC, AMD EPYC 9755, Intel Xeon).", "HSE06+rVV10 single point in our DFT code, started from r²SCAN+rVV10's, with searches for lower electronic states, 4 runs (1 to 64 atoms): 17 to 221 s each on one H100.", "single points in our DFT code, with searches for lower electronic states, by r²SCAN+rVV10 (63 atoms): 1,206 s on 16 vCPUs (Intel Xeon).", "HSE06+rVV10 single point in our DFT code, started from r²SCAN+rVV10's, with searches for lower electronic states (63 atoms): 50 s on one H200.", "r²SCAN+rVV10 relaxation of the solid metal in our DFT code (1 atoms): 45 s on 8 vCPUs (AMD EPYC 9755)."]}